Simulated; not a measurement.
{"formula": "Al3BC", "space_group": "P6_3/mmc", "property": "Seebeck coefficient against doping and temperature", "of": {"carriers": "electrons"}, "method": {"name": "Boltzmann equation at a constant relaxation time, on r²SCAN's bands with spin–orbit coupling", "program": "The DFT code and BoltzTraP2 26.3.1", "known_error": "In our tests on 18 doped crystals with gaps under 1 eV in r²SCAN, it missed 76 measured coefficients by 24 μV/K in the median, and nine in ten by under 100. Our checks add no k-points between the lines that a note describes, so a value can occasionally be off by several times what they show, above all where many bands cross near an edge, as in a supercell."}, "notes": ["Each mass is that of one parabolic band with as many electrons and the same conductivity or Seebeck coefficient. Those are of the electrons alone, and count the undoped crystal's own among them.", "The values without an axis are for grains of all orientations side by side.", "While one sign of carrier conducts, the coefficient depends on how the relaxation time changes with energy, and not on its length. The second set of values has scattering in proportion to the density of states, which in doped crystals missed measurements by more, nearly always falling short, and sometimes had the wrong sign.", "Doping only moves the Fermi level in the static crystal's bands, which is crude at 10²¹ per cm³. Phonon drag and polarons are left out, and whether the crystal can be so doped or so heated isn't calculated."], "caution": "Some of these results are doubtful; see the notes after them.", "values": {"net_doping_per_cm3": [1e+18, 1e+19, 1e+20, 1e+21], "seebeck_coefficient_microvolt_per_K": {"300 K": [-442, -249, -92, -31], "600 K": [-531, -340, -160, -60], "900 K": [-289, -386, -212, -87]}, "seebeck_coefficient_with_scattering_by_density_of_states_microvolt_per_K": {"300 K": [-393, -203, -60, -6], "600 K": [-481, -288, -113, -13], "900 K": [-375, -332, -152, -26]}, "seebeck_coefficient_by_axis_microvolt_per_K": {"a": {"300 K": [-442, -250, -92, -26], "600 K": [-531, -340, -160, -53], "900 K": [-251, -382, -209, -80]}, "c": {"300 K": [-439, -246, -89, -46], "600 K": [-533, -338, -160, -83], "900 K": [-484, -403, -223, -111]}}, "conductivity_over_relaxation_time_1e18_per_ohm_m_s": {"300 K": [0.1, 1.0, 9.9, 83], "600 K": [0.1, 0.99, 9.6, 82], "900 K": [0.24, 0.98, 9.3, 81]}, "conductivity_over_relaxation_time_by_axis_1e18_per_ohm_m_s": {"a": {"300 K": [0.13, 1.2, 12, 96], "600 K": [0.12, 1.2, 12, 94], "900 K": [0.3, 1.2, 11, 92]}, "c": {"300 K": [0.061, 0.6, 5.6, 58], "600 K": [0.057, 0.57, 5.4, 59], "900 K": [0.12, 0.56, 5.4, 59]}}, "undoped_seebeck_coefficient_microvolt_per_K": {"300 K": -446, "600 K": -224, "900 K": -154}, "undoped_seebeck_coefficient_with_scattering_by_density_of_states_microvolt_per_K": {"300 K": -895, "600 K": -472, "900 K": -321}, "undoped_seebeck_coefficient_by_axis_microvolt_per_K": {"a": {"300 K": -346, "600 K": -163, "900 K": -105}, "c": {"300 K": -1019, "600 K": -590, "900 K": -460}}, "undoped_conductivity_over_relaxation_time_1e18_per_ohm_m_s": {"300 K": 4.7e-06, "600 K": 0.012, "900 K": 0.2}, "undoped_conductivity_over_relaxation_time_by_axis_1e18_per_ohm_m_s": {"a": {"300 K": 6e-06, "600 K": 0.015, "900 K": 0.26}, "c": {"300 K": 2.1e-06, "600 K": 0.005, "900 K": 0.086}}, "undoped_carriers_of_each_sign_per_cm3": {"300 K": 31000000000000.0, "600 K": 7.8e+16, "900 K": 1.4e+18}, "fermi_level_above_the_conduction_band_bottom_eV": {"300 K": [-0.07, 0.0, 0.11, 0.44], "600 K": [-0.19, -0.07, 0.09, 0.43], "900 K": [-0.28, -0.16, 0.05, 0.41]}, "conductivity_mass_in_electron_masses": {"300 K": [0.27, 0.27, 0.29, 0.34], "600 K": [0.28, 0.28, 0.29, 0.34], "900 K": [0.3, 0.3, 0.3, 0.35]}, "seebeck_mass_in_electron_masses": {"300 K": [0.67, 0.67, 0.7, 1.0], "600 K": [0.7, 0.7, 0.72, 1.0], "900 K": [0.74, 0.74, 0.76, 1.0]}, "highest_power_factor_over_relaxation_time_1e10_W_per_m_K2_s": {"300 K": 8.7, "600 K": 30, "900 K": 62}, "doping_at_that_power_factor_per_cm3": {"300 K": 5e+19, "600 K": 1e+21, "900 K": 1e+21}, "seebeck_coefficient_at_that_power_factor_microvolt_per_K": {"300 K": -126, "600 K": -60, "900 K": -87}, "with_a_coefficient_of_at_least_100_microvolt_per_K": {"highest_power_factor_over_relaxation_time_1e10_W_per_m_K2_s": {"600 K": 25, "900 K": 58}, "doping_at_that_power_factor_per_cm3": {"600 K": 2e+20, "900 K": 7e+20}, "seebeck_coefficient_at_that_power_factor_microvolt_per_K": {"600 K": -121, "900 K": -101}}, "gap_of_these_bands_eV": 0.7}, "structure": {"cell": {"a": 3.486, "c": 11.474}, "sites": [["Al", "2b", 0, 0, 0.25], ["Al", "4f", "1/3", "2/3", 0.0757], ["B", "2a", 0, 0, 0], ["C", "2c", "1/3", "2/3", 0.25]], "relaxed_in": "r²SCAN", "starting_structure": "a calculated one from the Materials Project"}, "ground_state": {"method": "r²SCAN", "program": "dft", "energy_above_hull_meV_per_atom": 8, "magnetic_order": "none"}, "notes_on_the_results": {"notes": ["The undoped crystal's own electrons and holes change the coefficient by 10 μV/K or more up to 10¹⁹ per cm³ at 900 K, and the second set's often at heavier doping and lower temperature too. Those values hang on the gap, and on giving electrons and holes the same relaxation time. r²SCAN usually makes a gap too narrow. HSE06 gives these bands a gap of 0.99 eV.", "The bands have a gap of 0.70 eV, against a gap of 0.70 eV without spin–orbit coupling.", "Within 0.3 eV of their bottom, the conduction bands have minima at M (3 valleys). Valleys with a barrier of under 15 meV between them count as one. Where two bands cross, the interpolation can make the crossing look like a valley.", "The sums count the calculated bands' states within 1.2 eV of the band edges, with BoltzTraP2's limit on the Fermi function's argument (fd._FD_XMAX) set to 60. For the second set, our script finds the mean squared velocity at each energy in bins of 0.005 meV, on up to eight randomly shifted k-meshes.", "BoltzTraP2 interpolated the bands from 286 k-points that symmetry leaves distinct, and misses further points near the edges by about 2 meV. The crystal's lattice planes lie up to 11.5 Å apart, so each k-point near a band edge was put on a line of 16 across the zone, at right angles to those planes. As a check, the sums were repeated with lines of half as many, and with a Fourier series that is smoother from one line to the next, each time with other random shifts. That changes the given tables of Seebeck coefficients and conductivities by 2% or less, with a coefficient's size taken as at least 86 μV/K and at most 500.", "The undoped values hang on the gap, and the coefficient above all on the assumption that electrons and holes have the same relaxation time. At 300 and 600 K they hold only for a perfect crystal, since a real one's defects can outnumber so few carriers.", "The highest power factor is sought among the dopings of 10¹⁷ to 10²¹ per cm³ that give the coefficient the carriers' own sign, and leave the Fermi level within 0.5 eV of the gap. At 600 and 900 K it is still rising at one of those limits. At 600 and 900 K its coefficient is under 100 μV/K in size, so the carriers' own conduction of heat would leave a poor thermoelectric.", "The remaining notes are on the crystal's structure and ground state.", "The crystal lies 8 meV per atom above another structure of this formula, one from our own calculations in space group Pnma.", "At its size, the gap in r²SCAN is typically 20 to 40% too narrow, by our tests, and can be under half the real one."]}, "run_times": {"this_property": ["r²SCAN+SOC single point with band energies, 3 runs (10 atoms, 243 k-points): from 8 s (bands at 42 k-points) to 11 s (bands at 102 k-points) on 16 vCPUs (Intel Xeon), summing to 30 s.", "r²SCAN+SOC single point with band energies (10 atoms, 243 k-points, bands at 140 k-points): 54 s on 4 vCPUs (Intel Xeon).", "BoltzTraP2, band interpolation and Boltzmann transport, 3 runs (10 atoms, 8 bands): from 11 s to 19 s (both of those: 286 irreducible k-points) on 4 vCPUs (AMD EPYC), summing to 42 s.", "BoltzTraP2, band interpolation and search for valleys (10 atoms, 8 bands, 152 irreducible k-points): 4 s on 4 vCPUs (AMD EPYC).", "Together these used 15 vCPU-minutes."]}}